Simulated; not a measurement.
{"formula": "YBiOSe2", "space_group": "P4/nmm", "property": "band gap", "method": {"name": "HSE06, without phonons or spin–orbit coupling, but for the values that name the coupling", "program": "dft", "known_error": "In our tests on 56 compounds of Tl, Pb or Bi, HSE06 without spin–orbit coupling missed the measured gap by 0.5 eV on average, and was usually too wide."}, "notes": ["HSE06's band edges were sought on its k-mesh, at points where the ground state's bands lie at or near their edges, and where its own levels pointed to a narrower gap. So a place that symmetry doesn't fix is usually taken from those bands, and is only rough.", "The change that spin–orbit coupling makes to the gap is from HSE06 made self-consistent with it.", "The gap with the coupling is the one to compare with measurement.", "In our tests on 16 gaps under 4 eV, HSE06 with the coupling was 0.2 eV narrower than measured on average, and it can be 1 eV narrower in an ionic crystal.", "Coordinates of k are in the reciprocal axes of the conventional cell.", "The remaining notes are on the crystal's structure and ground state.", "The ground state's two gaps alone don't show whether spin–orbit coupling has inverted the bands."], "caution": "Some of these results are doubtful; see the notes after them.", "values": {"band_gap_eV": 1.01, "gap_type": "indirect, but nearly direct", "valence_top_at": "near k = (0.46, 0, 0.5)", "conduction_bottom_at": "near k = (0.45, 0, 0)", "least_direct_gap_eV": 1.04, "least_direct_gap_at": "near k = (0.45, 0, 0)", "band_gap_with_spin_orbit_eV": 0.39, "least_direct_gap_with_spin_orbit_eV": 0.4}, "structure": {"origin_choice": 2, "cell": {"a": 3.99, "c": 14.658}, "sites": [["Y", "2c", 0.25, 0.25, 0.0733], ["Bi", "2c", 0.25, 0.25, 0.6404], ["O", "2a", 0.75, 0.25, 0], ["Se", "2c", 0.25, 0.25, 0.4014], ["Se", "2c", 0.25, 0.25, 0.8208]], "relaxed_in": "r²SCAN+rVV10", "starting_structure": "a calculated one from the Alexandria database"}, "ground_state": {"method": "r²SCAN+rVV10", "program": "dft", "energy_above_hull_meV_per_atom": 56, "band_gap_eV": 0.87, "band_gap_with_spin_orbit_eV": 0.31, "magnetic_order": "none"}, "notes_on_the_results": {"notes": ["At their nearest, the two edges' k-points lie 0.22 Å⁻¹ apart.", "In so narrow a gap the coupling may have inverted the bands, which this calculation doesn't check."]}, "run_times": {"this_property": ["HSE06 single point with band energies, 2 runs (10 atoms, bands at 6 k-points): 28 s (50 k-points) and 39 s (98 k-points) on 16 vCPUs (AMD EPYC).", "HSE06+SOC single point with band energies (10 atoms, 50 k-points, bands at 3 k-points): 2.1 min on 32 vCPUs (AMD EPYC).", "Together these used 87 vCPU-minutes."]}}